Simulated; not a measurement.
{"conductor": "Cu (fcc)", "boundary": "Σ21 (4-21)[11-2] symmetric tilt boundary", "disorientation_deg": 44.4, "series": ["The resistance of grain boundaries in Cu (fcc): symmetric tilt about [11-2]", "The resistance of the Σ21 (4-21)[11-2] symmetric tilt boundary in cubic conductors"], "method": "Landauer transmission at zero bias between two semi-infinite perfect crystals, from plane-wave PAW DFT in our DFT code, in r²SCAN, PBEsol and LAK (the meta-GGA of Lebeda, Aschebrock and Kümmel), all on one structure. The junction's potential comes from a slab of 123 atoms, with about 15 Å or more of each crystal, k-points that span 38 Å or more, a Gaussian smearing of 0.1 eV and no search for lower electronic states. The program then solved that slab again with Fermi–Dirac occupations at 300 K, on k-points that it chose for an error of 1% in the resistance (354 inequivalent ones in r²SCAN, where the table of runs counts the first run's). Each crystal's potential comes from a bulk run of its own. The plane waves fade out smoothly around 450 eV in r²SCAN, 360 eV in PBEsol and 570 eV in LAK. The conductance per area, G, is averaged over the electrons' energies at 300 K, with the atoms at rest, and is summed over 2,383 inequivalent k-points in r²SCAN, which the program refined. With G₁ and G₂ the perfect crystals' ballistic conductances, the specific resistance is 1/G − (1/G₁ + 1/G₂)/2, a formula that takes the arriving electrons' directions to be randomised. 1 fΩ m² is 10⁻¹⁵ Ω m².", "structure_found_by": "The clean boundary is flat, ordered and at 0 K. 1,986 trials on interatomic potentials, ranked by the learned potential PET-MAD, proposed its forms. r²SCAN relaxed the best in a periodic bicrystal, whose boundaries are about 12 Å apart, and this is the lowest that ended soundly, or the simplest that ties with it. It was then set between two perfect crystals at r²SCAN's lattice, which were held at the offset of that bicrystal's grains, and r²SCAN relaxed the 19 Å between them again, in a slab with about 7 Å or more of each.", "tests": "On 15 ordered grain boundaries in 11 conductors, 25 Å of each crystal in the slab changed the resistance by at most 0.5%. Relaxing a region about 10 Å thicker around each of those boundaries changed its resistance by at most 2%. As a second code, SIESTA with TBtrans repeated 200 of our smaller ordered boundaries in PBEsol, on the same structures and by the same formula. Of those, 95 had a guest, and 183 were drawn at random. It gave no result on 2 more. Our DFT code's whole resistance differed from SIESTA's by a median 1.3%, and by at most 20%.", "lab_check": "This method missed its lab check. As a share of what measured polycrystals show for each boundary crossed, which is itself uncertain by up to twofold, the median resistance of clean coincidence boundaries was about 90% in Al, 20% in Cu and 20% in Ni. Against less certain measurements it was about 50% in Au and 80% in Mo. Aluminium's coherent twin resisted 9 times as much as in its one measurement, in each of two programs. Earlier studies by this method missed too, as real boundaries in bulk metals resisted more than the calculated ones.", "results": {"r²SCAN": {"specific_resistance_fOhm_m2": 0.105, "conductance_per_fOhm_m2": 1.022, "perfect_crystal's_ballistic_conductance_per_fOhm_m2": 1.14, "percent_of_channels_reflected": 10.7, "program's_estimate_of_the_k_sum's_error_in_the_conductance_percent": 0.2}, "PBEsol": {"specific_resistance_fOhm_m2": 0.104, "conductance_per_fOhm_m2": 1.025, "perfect_crystal's_ballistic_conductance_per_fOhm_m2": 1.15, "percent_of_channels_reflected": 10.6, "program's_estimate_of_the_k_sum's_error_in_the_conductance_percent": 0.3}, "LAK": {"specific_resistance_fOhm_m2": 0.108, "conductance_per_fOhm_m2": 1.017, "perfect_crystal's_ballistic_conductance_per_fOhm_m2": 1.14, "percent_of_channels_reflected": 11.0, "program's_estimate_of_the_k_sum's_error_in_the_conductance_percent": 0.2}}, "range_across_methods_as_percent_of_their_mean": 3.6, "resistivity_that_one_such_boundary_across_a_line_every_10_nm_would_add_uOhm_cm": {"r²SCAN": 1.05, "PBEsol": 1.04, "LAK": 1.08}, "the_boundary": {"about": "In r²SCAN, for the clean boundary in the periodic bicrystal. A bond joins atoms within 3.05 Å. An atom is disturbed if its neighbours lie, as a root mean square, over a tenth of the shortest bond from their places in either grain.", "lattice_constants_A": [3.576, 3.576, 3.576], "energy_J_m2": 0.874, "excess_volume_A3_per_A2": 0.24, "repeat's_area_A2": 29.3, "the_boundary's_plane_is": "a mirror", "disturbed_atoms_per_nm2": 30.7, "net_bonds_missing_per_nm2": 10.2, "shortest_distances_A": {"bicrystal": {"Cu–Cu": 2.29}, "bulk": {"Cu–Cu": 2.53}}}, "its_electrons": {"method": "r²SCAN", "percent_reflected_at_0.15_eV_below_the_Fermi_level_at_it_and_0.15_eV_above": [9.7, 11, 12], "least_and_most_Bader_charge_e": {"between_the_crystals": {"Cu": [-0.07, 0.09]}, "in_the_lower_crystal": {"Cu": 0.0}}}, "structure": {"repeat_in_the_plane_A": [[4.3793, 0.0, 0.0], [0.0, 6.6894, 0.0]], "lower_crystal": {"fills_the_heights_below_A": 2.657, "vectors_A": [[-4.3793, 0.0, 0.0], [0.0, -6.6894, 0.0], [0.7299, -2.3891, 0.3901]], "atoms_A": [["Cu", 2.19, 3.345, 5.973]]}, "atoms_between_A": [["Cu", 0.729, 2.392, 2.846], ["Cu", 1.462, -0.001, 3.242], ["Cu", 2.188, 4.299, 3.637], ["Cu", 2.918, 1.915, 4.012], ["Cu", 3.656, 6.207, 4.414], ["Cu", -0.005, 3.821, 4.808], ["Cu", 0.727, 1.442, 5.174], ["Cu", 1.47, 5.728, 5.589], ["Cu", 2.18, 3.341, 5.987], ["Cu", 2.916, 0.969, 6.331], ["Cu", 3.667, 5.244, 6.763], ["Cu", 4.363, 2.858, 7.164], ["Cu", 0.726, 0.501, 7.487], ["Cu", 1.487, 4.76, 7.948], ["Cu", 2.162, 2.381, 8.349], ["Cu", 2.92, 0.039, 8.615], ["Cu", 3.688, 4.244, 9.126], ["Cu", 4.343, 1.923, 9.584], ["Cu", 0.723, 6.268, 9.758], ["Cu", 1.477, 3.746, 10.343], ["Cu", 2.181, 1.431, 10.717], ["Cu", 2.905, 5.743, 10.8], ["Cu", 4.361, 0.991, 11.946], ["Cu", 3.515, 3.373, 11.946], ["Cu", 0.703, 5.336, 11.946], ["Cu", 2.905, 5.743, 13.093], ["Cu", 2.181, 1.431, 13.176], ["Cu", 1.477, 3.746, 13.55], ["Cu", 0.723, 6.268, 14.135], ["Cu", 4.343, 1.923, 14.309], ["Cu", 3.688, 4.244, 14.767], ["Cu", 2.92, 0.039, 15.278], ["Cu", 2.162, 2.381, 15.544], ["Cu", 1.487, 4.76, 15.945], ["Cu", 0.726, 0.501, 16.406], ["Cu", 4.363, 2.858, 16.729], ["Cu", 3.667, 5.244, 17.13], ["Cu", 2.916, 0.969, 17.562], ["Cu", 2.18, 3.341, 17.906], ["Cu", 1.47, 5.728, 18.304], ["Cu", 0.727, 1.442, 18.719], ["Cu", -0.005, 3.821, 19.085], ["Cu", 3.656, 6.207, 19.479], ["Cu", 2.918, 1.915, 19.881], ["Cu", 2.188, 4.299, 20.256], ["Cu", 1.462, -0.001, 20.651], ["Cu", 0.729, 2.392, 21.047]], "upper_crystal": {"fills_the_heights_above_A": 21.236, "vectors_A": [[4.3793, 0.0, 0.0], [0.0, 6.6894, 0.0], [-0.7299, 2.3891, 0.3901]], "atoms_A": [["Cu", 2.19, 3.345, 17.92]]}}, "run_times": ["r²SCAN relaxation between two leads, in our DFT code (83 atoms): 11 s on one H200.", "r²SCAN transmission in our DFT code (123 atoms): 355 s on one H200.", "PBEsol transmission in our DFT code (123 atoms): 368 s on one H100.", "LAK transmission in our DFT code (123 atoms): 1,167 s on one H200."]}